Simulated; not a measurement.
{"material": "amorphous SiO₂/largely crystalline HfO₂ with an oxide layer of 50% Ca and 50% La", "family": "dipole layers between amorphous silica and largely crystalline hafnia", "design": {"dopant": "Ca", "codopant": "La", "share": 50}, "added_cations_1e14_per_cm2": {"Ca": 3.63, "La": 3.63}, "method": "Learned potentials made this structure. NEP89 quenched the two films, and PET-MAD relaxed them, and then, with every mass set to 25 u, melted the middle of the stack at 5000 K, held it at 3200 K for 4.5 ps, cooled it to 1400 K in 9 ps and then to 100 K, and relaxed it. r²SCAN at 500 eV (PAW, Γ point, dipole correction) then relaxed it for up to 12 steps, towards 0.12 eV/Å. Atoms tagged 0 stayed where the potentials put them, and those tagged 2 moved as one body. The undoped stacks' and crystalline oxides' values were calculated beforehand in the DFT code, with the same PAW files. A threshold shift is the vacuum step of a blank, which is the same stack with a layer of HfO₂, less this stack's.", "check_against_measurements": "This method missed its check: for six elements, differences between mean shifts were 0.32 V off, where 0.25 was allowed and predicting no change gives 0.44. That supports a large change's direction, and not its size. The other quantities are unchecked. No measured shift was compared for Ca.", "limits": "There is no silicon channel, gate metal or fixed charge, and the layer was put at the interface by hand. The potentials have no explicit long-range electrostatics. PET-MAD's energies favour large dipoles more than r²SCAN's do, so it probably exaggerates differences between layers. The slab's free faces can set its gap. The melt's height is fixed by an assumed volume for each oxide, which the added thickness mostly repeats.", "note": "This is one small glass. Its step scatters from glass to glass by 0.6 to 1.2 V, depending on the layer, so only the mean of many is a prediction. A state's shares are as the DFT code divides it among the atoms, and another division would give other shares.", "zero_of_the_shifts": "The blank only adds HfO₂ to HfO₂, which should shift nothing, yet its vacuum step lies 0.26 ± 0.05 V from that of the stack with no layer, for an unknown cause. So the zero of these shifts is unsure by about that much, and those from the blank were mostly more negative than the measured ones.", "threshold_shift_of_all_cells_V": {"mean": -0.722, "standard_error": 0.076, "cells": 127, "mean_from_the_stack_with_no_layer": -0.454}, "r2SCAN": {"vacuum_step_hafnia_less_silica_eV": -1.048, "slab_gap_eV": 4.246, "highest_filled_state_shares": {"O": 0.94, "Si": 0.01, "Hf": 0.04, "La": 0.01, "Ca": 0.01}, "lowest_empty_state_shares": {"O": 0.39, "Si": 0.0, "Hf": 0.6, "La": 0.0, "Ca": 0.0}, "threshold_shift_V": -0.648, "largest_force_left_eV_per_angstrom": 0.22, "dopants": {"Ca": {"effective_coordination_number": 4.38, "oxygen_bond_angstrom": 2.279, "share_of_its_oxygens_on_Si": 0.6, "share_of_its_oxygens_on_Hf": 0.47}, "La": {"effective_coordination_number": 5.28, "oxygen_bond_angstrom": 2.425, "share_of_its_oxygens_on_Si": 0.45, "share_of_its_oxygens_on_Hf": 0.55}}, "Si_O_Si_bridges": 42, "oxygens_on_one_Si": 12, "O_O_bonds": 0}, "structure_from_the_learned_potentials": {"cell_angstrom": [10.5, 10.5, 29.0], "elements": "O O O O O Si Si O O O O O O O Si O O Si O O O Si Si Si Si O O Si O O O Si O Si O O O O O O O Si O O O Si O Si O O Si Si O O Si O Si O O Si Si O O O Si O Si O O Si O Si O O O O Hf Hf O Hf Hf O O O O O O O O Hf O O Hf Hf O Hf O Hf Hf O O O Hf O Hf Hf O Hf O Hf O O O O Hf O Hf Hf O Hf O Hf O Hf O O O O O O O O O O O O O O O Hf Hf Hf O O O La La O O O O Ca Ca La Ca O O O Ca La O O", "tags": "000100001100000111100001011101001111100100100110101111101101001110011110211212212211111222212122211111211222112122121222111211122212112221212112111111111111111111", "positions_angstrom": [[8.595, 2.858, 5.188], [7.49, 2.323, 7.498], [4.572, 2.184, 7.783], [4.499, 6.129, 12.421], [8.938, 7.068, 8.44], [7.246, 3.088, 6.089], [4.482, 1.883, 6.194], [7.182, 4.684, 6.372], [7.713, 3.273, 11.965], [5.597, 0.729, 9.91], [0.291, 10.341, 7.853], [3.583, 8.041, 5.736], [9.866, 8.601, 6.147], [5.073, 6.066, 6.301], [10.054, 2.414, 5.79], [9.96, 7.106, 11.213], [1.964, 6.644, 11.71], [5.056, 2.15, 9.416], [3.856, 2.544, 10.518], [5.875, 2.416, 5.51], [7.478, 7.368, 6.338], [3.532, 6.531, 6.34], [8.811, 2.454, 8.42], [4.565, 6.731, 14.002], [6.568, 6.095, 6.875], [8.761, 3.62, 9.518], [2.257, 10.424, 10.199], [3.28, 2.706, 12.03], [2.935, 6.519, 7.861], [3.44, 5.227, 9.986], [10.207, 0.818, 5.452], [3.209, 9.513, 6.324], [4.184, 2.46, 13.323], [9.852, 10.166, 13.367], [3.973, 8.363, 10.23], [0.7, 10.034, 12.406], [9.019, 1.146, 9.334], [2.65, 5.409, 5.527], [6.499, 6.269, 8.496], [6.144, 3.367, 9.72], [4.184, 0.282, 5.949], [2.167, 3.931, 6.068], [0.922, 5.582, 9.538], [8.343, 9.506, 7.965], [10.048, 2.59, 7.401], [7.696, 6.676, 9.498], [1.866, 1.816, 12.052], [9.527, 10.202, 8.862], [7.569, 8.01, 10.498], [0.786, 3.398, 5.364], [3.231, 5.633, 11.547], [2.055, 0.173, 11.793], [9.768, 9.443, 10.225], [3.287, 10.079, 12.611], [0.9, 6.901, 10.504], [2.064, 4.099, 7.702], [2.751, 9.029, 9.461], [3.007, 6.996, 14.403], [1.741, 9.798, 5.728], [9.013, 8.428, 11.201], [8.673, 8.107, 7.171], [3.147, 9.31, 7.926], [1.41, 8.092, 9.565], [4.25, 9.904, 15.262], [5.71, 9.521, 14.711], [3.262, 2.797, 5.663], [2.335, 5.307, 8.773], [8.755, 9.116, 12.617], [7.635, 5.513, 10.602], [7.466, 3.888, 10.515], [10.35, 9.472, 14.718], [0.245, 10.005, 6.263], [3.996, 2.743, 23.745], [5.849, 2.211, 15.793], [7.884, 6.099, 19.468], [1.555, 2.742, 23.806], [9.053, 0.987, 19.568], [2.704, 4.492, 23.38], [9.204, 7.991, 21.791], [1.218, 9.674, 18.372], [0.116, 6.241, 22.281], [9.245, 9.747, 23.741], [4.749, 6.215, 20.043], [5.128, 5.706, 15.1], [2.326, 7.707, 18.581], [5.27, 9.72, 20.114], [2.044, 10.225, 16.714], [9.244, 2.746, 23.744], [6.803, 2.744, 23.798], [2.703, 0.991, 23.379], [6.484, 0.994, 21.98], [7.871, 9.776, 19.801], [7.95, 4.493, 23.372], [4.1, 4.337, 19.562], [1.555, 9.74, 23.804], [0.118, 2.743, 22.275], [9.207, 1.0, 21.788], [1.114, 2.902, 18.3], [4.118, 0.961, 19.728], [10.375, 9.721, 20.115], [2.894, 2.349, 18.968], [10.164, 4.476, 18.041], [2.704, 7.99, 23.381], [10.401, 4.248, 14.315], [0.971, 6.293, 18.304], [5.366, 6.244, 22.271], [6.48, 4.494, 21.981], [7.951, 7.993, 23.373], [0.175, 1.057, 18.266], [6.688, 2.555, 17.525], [3.956, 0.994, 21.794], [0.788, 5.98, 16.315], [6.804, 6.244, 23.797], [3.997, 9.746, 23.751], [8.928, 7.983, 19.605], [3.955, 7.998, 21.794], [3.998, 8.105, 19.608], [7.953, 0.994, 23.371], [1.232, 0.993, 21.99], [0.119, 9.741, 22.274], [10.411, 6.283, 20.083], [8.94, 4.467, 19.733], [5.118, 8.165, 18.006], [5.366, 2.743, 22.272], [1.812, 3.077, 16.425], [10.44, 2.826, 20.139], [5.124, 2.705, 20.238], [1.23, 4.494, 21.994], [1.557, 6.241, 23.812], [4.0, 6.244, 23.748], [7.894, 2.803, 19.434], [6.805, 9.744, 23.799], [5.345, 4.149, 18.021], [10.328, 8.11, 18.026], [9.201, 4.499, 21.789], [3.953, 4.498, 21.791], [9.245, 6.243, 23.753], [5.182, 0.9, 18.017], [1.232, 7.988, 21.992], [6.54, 9.696, 18.161], [5.366, 9.744, 22.275], [9.513, 4.88, 15.973], [7.852, 0.836, 17.815], [6.482, 7.995, 21.982], [9.25, 1.135, 13.416], [5.422, 9.548, 11.449], [3.685, 1.42, 16.055], [7.89, 3.929, 16.719], [2.257, 4.808, 18.828], [2.759, 9.956, 19.627], [2.655, 4.246, 12.258], [2.186, 9.096, 14.599], [9.95, 2.94, 12.484], [6.41, 6.194, 17.098], [8.909, 8.531, 16.047], [8.385, 6.405, 15.739], [6.207, 10.496, 13.528], [6.726, 9.37, 15.97], [6.517, 2.19, 13.639], [2.163, 4.795, 14.832], [7.758, 8.107, 17.949], [5.493, 8.078, 13.859]]}, "structure_after_r2SCAN": {"cell_angstrom": [10.5, 10.5, 29.0], "elements": "O O O O O Si Si O O O O O O O Si O O Si O O O Si Si Si Si O O Si O O O Si O Si O O O O O O O Si O O O Si O Si O O Si Si O O Si O Si O O Si Si O O O Si O Si O O Si O Si O O O O Hf Hf O Hf Hf O O O O O O O O Hf O O Hf Hf O Hf O Hf Hf O O O Hf O Hf Hf O Hf O Hf O O O O Hf O Hf Hf O Hf O Hf O Hf O O O O O O O O O O O O O O O Hf Hf Hf O O O La La O O O O Ca Ca La Ca O O O Ca La O O", "tags": "000100001100000111100001011101001111100100100110101111101101001110011110211212212211111222212122211111211222112122121222111211122212112221212112111111111111111111", "positions_angstrom": [[8.595, 2.858, 5.188], [7.49, 2.323, 7.498], [4.572, 2.184, 7.783], [4.774, 5.97, 12.131], [8.938, 7.068, 8.44], [7.246, 3.088, 6.089], [4.482, 1.883, 6.194], [7.182, 4.684, 6.372], [7.946, 3.175, 11.884], [5.704, 0.687, 9.806], [0.291, 10.341, 7.853], [3.583, 8.041, 5.736], [9.866, 8.601, 6.147], [5.073, 6.066, 6.301], [10.054, 2.414, 5.79], [10.046, 7.104, 11.267], [2.112, 6.626, 11.661], [5.152, 2.123, 9.367], [3.963, 2.492, 10.458], [5.875, 2.416, 5.51], [7.478, 7.368, 6.338], [3.532, 6.531, 6.34], [8.811, 2.454, 8.42], [4.938, 6.45, 13.735], [6.568, 6.095, 6.875], [8.823, 3.671, 9.444], [2.435, 10.397, 10.234], [3.401, 2.688, 11.949], [2.935, 6.519, 7.861], [3.492, 5.154, 9.894], [10.207, 0.818, 5.452], [3.209, 9.513, 6.324], [4.255, 2.396, 13.261], [9.924, 10.118, 13.328], [4.009, 8.272, 10.189], [0.557, 10.294, 12.144], [9.028, 1.152, 9.35], [2.65, 5.409, 5.527], [6.499, 6.269, 8.496], [6.241, 3.324, 9.725], [4.184, 0.282, 5.949], [2.167, 3.931, 6.068], [0.944, 5.591, 9.558], [8.343, 9.506, 7.965], [10.048, 2.59, 7.401], [7.707, 6.646, 9.495], [1.983, 1.835, 11.972], [9.527, 10.202, 8.862], [7.595, 7.962, 10.518], [0.786, 3.398, 5.364], [3.367, 5.601, 11.442], [2.082, 0.182, 11.795], [9.734, 9.396, 10.195], [3.18, 10.028, 12.753], [0.971, 6.899, 10.531], [2.064, 4.099, 7.702], [2.793, 8.992, 9.457], [3.391, 6.67, 14.19], [1.741, 9.798, 5.728], [9.042, 8.38, 11.208], [8.673, 8.107, 7.171], [3.147, 9.31, 7.926], [1.422, 8.116, 9.593], [4.556, 9.294, 15.19], [5.999, 9.152, 14.507], [3.262, 2.797, 5.663], [2.335, 5.307, 8.773], [8.804, 9.062, 12.632], [7.673, 5.49, 10.604], [7.568, 3.865, 10.5], [10.645, 9.326, 14.51], [0.245, 10.005, 6.263], [4.378, 2.401, 23.378], [6.174, 1.977, 15.545], [8.274, 5.76, 19.121], [1.936, 2.4, 23.439], [9.394, 0.663, 19.23], [3.085, 4.15, 23.013], [9.586, 7.65, 21.424], [1.566, 9.348, 18.064], [0.497, 5.899, 21.914], [9.626, 9.405, 23.375], [5.091, 5.887, 19.685], [5.544, 5.393, 14.767], [2.678, 7.393, 18.209], [5.634, 9.397, 19.745], [2.354, 9.964, 16.427], [9.626, 2.404, 23.377], [7.184, 2.402, 23.432], [3.084, 0.65, 23.012], [6.865, 0.652, 21.614], [8.234, 9.439, 19.479], [8.331, 4.152, 23.006], [4.412, 3.991, 19.248], [1.936, 9.398, 23.437], [0.499, 2.402, 21.908], [9.588, 0.658, 21.421], [1.492, 2.543, 17.974], [4.441, 0.644, 19.36], [10.737, 9.384, 19.772], [3.139, 2.124, 18.981], [10.567, 4.112, 17.689], [3.085, 7.649, 23.014], [10.745, 3.859, 14.104], [1.325, 5.976, 17.966], [5.747, 5.902, 21.904], [6.861, 4.152, 21.615], [8.332, 7.651, 23.006], [0.507, 0.732, 17.941], [6.944, 2.253, 17.314], [4.338, 0.652, 21.427], [1.064, 5.718, 15.974], [7.185, 5.902, 23.43], [4.378, 9.404, 23.384], [9.287, 7.654, 19.259], [4.336, 7.656, 21.427], [4.353, 7.776, 19.242], [8.334, 0.652, 23.004], [1.613, 0.651, 21.623], [0.5, 9.4, 21.908], [10.792, 5.941, 19.73], [9.317, 4.11, 19.372], [5.472, 7.835, 17.655], [5.747, 2.402, 21.905], [2.324, 2.638, 16.16], [10.796, 2.508, 19.791], [5.545, 2.351, 19.844], [1.611, 4.152, 21.627], [1.938, 5.899, 23.445], [4.381, 5.902, 23.381], [8.247, 2.465, 19.168], [7.186, 9.403, 23.432], [5.636, 3.866, 17.704], [10.671, 7.794, 17.677], [9.583, 4.158, 21.422], [4.334, 4.156, 21.424], [9.626, 5.901, 23.386], [5.463, 0.574, 17.641], [1.613, 7.646, 21.626], [6.881, 9.388, 17.854], [5.747, 9.403, 21.909], [9.816, 4.546, 15.691], [8.148, 0.536, 17.528], [6.863, 7.653, 21.615], [9.225, 1.041, 13.522], [5.468, 9.507, 11.322], [4.056, 1.016, 15.407], [8.219, 3.619, 16.548], [2.658, 4.528, 18.352], [3.113, 9.616, 19.303], [2.808, 4.225, 12.174], [2.423, 8.668, 14.556], [10.183, 2.668, 12.323], [6.744, 5.857, 16.833], [9.249, 8.145, 15.74], [8.682, 6.053, 15.407], [6.193, 10.35, 13.409], [7.137, 9.08, 15.643], [7.06, 1.918, 13.558], [2.573, 4.462, 14.698], [8.093, 7.788, 17.627], [5.878, 7.793, 13.538]]}, "run_times": ["melt and quench of 2 cells with the learned potential PET-MAD, 64 runs (162 atoms): 2,109 to 5,651 s each on 4 vCPUs (AMD EPYC, Intel Xeon).", "r²SCAN relaxation, 128 runs (162 atoms): 99 to 1,797 s each on 16 vCPUs (AMD EPYC, Intel Xeon).", "HSE06 single point, 4 runs (162 atoms): 420 to 709 s each on 16 vCPUs (AMD EPYC)."]}